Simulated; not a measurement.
{"formula": "Ag3TaS4", "space_group": "P-43m", "property": "core-level shift in X-ray photoemission", "of": {"line": "Ag 3d", "reference": "silver, in space group 225"}, "method": {"name": "r²SCAN without spin–orbit coupling, with a core electron taken out of one atom in a supercell of 32 atoms, and the valence electrons relaxed (ΔSCF). Our own script subtracts the reference crystal's result", "program": "VASP 6.6.1, with our DFT code and pydefect 0.10.1 for a charged supercell's images", "known_error": "In our tests on 31 lines of mostly covalent crystals with a gap and no oxygen or halogen, it missed the measured shifts by 0.3 eV on average, usually too high, and by about 0.9 in diamond, AlN and ZnS, while in ionic oxides most shifts were about 1 eV too high."}, "notes": ["The hole leaves the supercell charged. The screening part includes a correction of +0.48 eV for its periodic images, with the electrons' permittivity of 4.6 that our DFT code gives in r²SCAN.", "Counted from the valence band's top, as the known error's measurements of such crystals are too, a shift tells as much of that top as of the atom's charge. Counted from the Fermi level, as most spectra are, the line would lie higher by up to that top's real distance from the conduction band. The top is r²SCAN's, whose error differs between kinds of state, so a small shift between two crystals with unlike tops may be the functional's.", "A positive shift is a higher binding energy than the reference's. The initial-state part is from the level's depth in the ground state, and the screening part is positive where the hole is screened less well than in the reference. Satellites, vibrations and surfaces are left out.", "The level's depth is from the crystal's own cell, and the screening part from two runs of the supercell with the same settings, with the hole and without. There the hole's atom is a species of its own, and the others may have softer PAW files.", "The reference was calculated at its measured structure.", "The remaining notes are on the crystal's structure and ground state.", "r²SCAN+rVV10 puts Cu's and Ag's filled d levels too high, so such a compound's gap is typically 0.6 to 1.1 eV too narrow, and can close."], "structure": {"cell": {"a": 6.015}, "sites": [["Ag", "3c", 0, 0.5, 0.5], ["Ta", "1b", 0.5, 0.5, 0.5], ["S", "4e", 0.2762, 0.2762, 0.2762]], "relaxed_in": "r²SCAN+rVV10", "starting_structure": "a calculated one, made by putting other elements into a structure from the Materials Project or the Crystallography Open Database and relaxing it with the learned potential PET-OMat"}, "values": {"binding_energy_from_the_valence_band_top_eV": 367.95, "binding_energy_shift_eV": -0.35, "initial_state_part_eV": -1.2, "screening_part_eV": 0.85, "counted_from": "the valence band's top", "reference_counted_from": "the Fermi level"}, "ground_state": {"method": "r²SCAN+rVV10", "program": "our DFT code", "energy_above_hull_meV_per_atom": 34, "magnetic_order": "none"}, "run_times": {"this_property": ["Our DFT code, r²SCAN DFPT permittivity and Born charges with their ground state (8 atoms, 5×5×5 k-mesh, further k-points of its own for the field's response): 20 s on 4 vCPUs (AMD EPYC).", "pydefect, image-charge correction: 3 s on 4 vCPUs (AMD EPYC).", "Its runs, timed or not, include those on its reference."]}}